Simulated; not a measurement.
{"formula": "BaTeS2O8", "space_group": "C2/m", "property": "relaxed structure and formation energy", "method": {"name": "r²SCAN", "program": "dft", "known_error": "On oxides and halides in our tests, it missed measured formation enthalpies by 0.07 eV per atom and volumes by 1% on average. Its competing phases and elements may have used any of our builds. Put on one zero, their energies agreed within 0.13 meV per atom in nine of ten, but about one magnetic run in fifty ended in another state."}, "notes": ["A learned potential took the relaxation's first steps, and DFT finished it. No distortion of lower symmetry was looked for, except any that an order of spins or orbitals brings, so the crystal may be unstable against one.", "The values with spin–orbit coupling rest on a further run, with no atom moved. All the others leave it out.", "The hull is built from a list of measured and predicted phases of these elements, in the same method. Most of those were relaxed by a learned potential and then loosely by DFT, which in a few left the potential's cell as it was.", "A label such as O1 counts that element's sites, in the structure's order.", "Our list of phases has no other structure of this formula, so none was compared.", "The gap in r²SCAN is typically 20 to 30% too narrow, by our tests."], "structure": {"cell": {"a": 11.231, "b": 5.358, "c": 6.777, "beta": 119.8}, "sites": [["Ba", "2a", 0, 0, 0], ["Te", "2d", 0, 0.5, 0.5], ["S", "4i", 0.2058, 0, 0.6961], ["O", "4i", 0.1646, 0, 0.456], ["O", "4i", 0.3532, 0, 0.8507], ["O", "8j", 0.1434, 0.2216, 0.752]], "relaxed_in": "r²SCAN", "before_relaxation": {"source": "a calculated one from the Alexandria database", "space_group": "C2/m", "cell": {"a": 11.467, "b": 5.424, "c": 6.894, "beta": 120.09}, "sites": [["Ba", "2a", 0, 0, 0], ["Te", "2d", 0, 0.5, 0.5], ["S", "4i", 0.2034, 0, 0.6916], ["O", "4i", 0.1627, 0, 0.4538], ["O", "4i", 0.3493, 0, 0.8457], ["O", "8j", 0.1419, 0.2206, 0.7475]]}}, "values": {"formation_energy_eV_per_atom": -1.709, "energy_above_hull_meV_per_atom": 90, "cohesive_energy_eV_per_atom": 4.45, "band_gap_eV": 2.62, "gap_is_direct": false, "least_direct_gap_eV": 2.66, "density_g_per_cm3": 4.29, "volume_Å3_per_atom": 14.75, "magnetic_order": "none", "formation_energy_with_spin_orbit_eV_per_atom": -1.71, "band_gap_with_spin_orbit_eV": 2.61, "least_direct_gap_with_spin_orbit_eV": 2.69, "dimensions_of_bonding": 3, "is_polar": false, "nearest_neighbours_Å": {"S–O": 1.45, "Te–O": 2.24, "Ba–O": 2.7}, "neighbours": {"Ba": "10 O (2 at 2.70, 4 at 3.04 and 4 at 3.09 Å, the nearest two 180° apart)", "Te": "4 O at 2.24 Å [TeO₄ square, angles 84 to 96°]", "S": "4 O (2 at 1.45 and 2 at 1.52 Å)", "O1": "1 S at 1.45 Å and 1 Ba at 2.70 Å", "O2": "1 S at 1.45 Å and 2 Ba at 3.04 Å", "O3": "1 S at 1.52 Å, 1 Te at 2.24 Å (S–O–Te 125°) and 1 Ba at 3.09 Å"}, "lowest_mixture_of_other_formulas": [{"formula": "BaSO4", "space_group": "Pnma", "share_of_atoms": 0.5, "formation_energy_eV_per_atom": -2.453, "structure_is_from": "the Materials Project"}, {"formula": "Te2SO7", "space_group": "Pmn2_1", "share_of_atoms": 0.278, "formation_energy_eV_per_atom": -1.214, "structure_is_from": "the Materials Project"}, {"formula": "TeSO5", "space_group": "P-1", "share_of_atoms": 0.194, "formation_energy_eV_per_atom": -1.209, "structure_is_from": "the Materials Project"}, {"formula": "S", "share_of_atoms": 0.028}], "energy_above_that_mixture_meV_per_atom": 90}, "notes_on_the_results": {"notes": ["Through its 10 O, Ba shares edges with 2 Ba and 2 S, and corners with 4 Te and 6 S. Through its 4 O, Te shares corners with 4 Ba and 4 S. Through its 4 O, S shares an edge with 1 Ba, and corners with 3 Ba and 2 Te.", "The formation energy is relative to bcc Ba, trigonal Te, orthorhombic S₈ and O₂ molecules.", "No moments survive from a start with parallel spins.", "The band gap is indirect, from a point near k = (0, 0.62, 0) to the zone-boundary point k = (0, 0, 0.5). The least direct gap lies at a point near k = (0, 0.53, 0). Here k is in the reciprocal axes of the conventional cell."]}, "run_times": {"relaxation_and_ground_state": ["The learned potential PET-MAD, first guess at the structure, which DFT may not use (12 atoms): 12 s on 4 vCPUs (AMD EPYC).", "r²SCAN single point, 3 runs (12 atoms): from 8 s (36 k-points) to 19 s (240 k-points) on 4 vCPUs (AMD EPYC), summing to 44 s.", "r²SCAN relaxation (12 atoms, 60 k-points, 9 steps): 22 s on 4 vCPUs (AMD EPYC).", "r²SCAN single point with band energies (12 atoms, 60 k-points, bands at 108 k-points): 10 s on 16 vCPUs (AMD EPYC).", "r²SCAN single point with band energies, 2 runs (12 atoms, 60 k-points): 12 s (bands at 15 k-points) and 13 s (bands at 39 k-points) on 4 vCPUs (AMD EPYC).", "r²SCAN+SOC single point with band energies (12 atoms, 36 k-points, bands at 14 k-points): 9 s on 16 vCPUs (AMD EPYC).", "Together these used 12 vCPU-minutes."]}}